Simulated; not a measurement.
{"formula": "LaAlSi", "space_group": "P-6m2", "property": "electric field gradients and quadrupole couplings", "method": {"name": "r²SCAN", "program": "dft", "known_error": "In our tests on 74 crystals, 83 quadrupole couplings of various elements lay typically 10% from the measured ones, and within 25% four times in five, though small ones can be far off."}, "notes": ["The gradients are for atoms at rest. Vzz is the tensor's principal value of largest size. A coupling is the size of eQVzz/h, for the isotope's tabulated quadrupole moment Q (Stone, IAEA, INDC(NDS)-0833, 2021)."], "caution": "Some of these results are doubtful; see the notes after them.", "values": {"sites": {"La": {"Vzz_1e21_V_per_m2": 4.79, "asymmetry": 0.0, "isotope": "139La", "quadrupole_coupling_size_MHz": 23.9, "highest_NQR_line_MHz": 5.11}, "Al": {"Vzz_1e21_V_per_m2": -0.34, "asymmetry": 0.0, "Vzz_axis": "along c", "isotope": "27Al", "quadrupole_coupling_size_MHz": 1.2, "highest_NQR_line_MHz": 0.36}, "Si": {"Vzz_1e21_V_per_m2": -0.88, "asymmetry": 0.0}}}, "structure": {"cell": {"a": 4.243, "c": 4.45}, "sites": [["La", "1a", 0, 0, 0], ["Al", "1d", "1/3", "2/3", 0.5], ["Si", "1f", "2/3", "1/3", 0.5]], "relaxed_in": "r²SCAN", "starting_structure": "a calculated one from the Alexandria database"}, "ground_state": {"method": "r²SCAN", "program": "dft", "energy_above_hull_meV_per_atom": 13, "magnetic_order": "none"}, "notes_on_the_results": {"notes": ["By Löwdin's projections, Al's p orbital along the axis of Vzz holds 0.86 electrons, and the two across it 0.69 each on average. These counts move charge from anions to cations, so they compare only between sites with like neighbours, and to about 0.03 electron. In our tests an imbalance of under 0.2 electron followed the gradient poorly.", "At La and Si, a coarser mesh of k-points may change the gradient by up to a quarter, or by 0.04 × 10²¹ V/m² where it is small.", "The remaining notes are on the crystal's structure and ground state.", "The crystal lies 13 meV per atom above another structure of this formula, one from the Materials Project in space group I4_1md."]}, "run_times": {"this_property": ["r²SCAN single point with electric field gradients (3 atoms, 16,900 k-points): 9 s on 16 vCPUs (AMD EPYC).", "r²SCAN single point with electric field gradients (3 atoms, 6,498 k-points): 18 s on 4 vCPUs (AMD EPYC).", "r²SCAN single point (3 atoms, 3,840 k-points): 17 s on 4 vCPUs (AMD EPYC).", "Together these used 4.7 vCPU-minutes."]}}